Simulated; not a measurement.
{"material": "amorphous Zr₈₈Ti₁₂ oxide", "family": "optical oxide films and glasses", "design": {"base": "Zr", "second": "Ti", "second_percent": 12, "third": null, "third_percent": 0, "fourth": null, "fourth_percent": 0}, "nominal_atomic_percent": {"O": 66.67, "Ti": 4.0, "Zr": 29.33}, "method": "One cell of this glass, which learned potentials quenched from the melt and DFT then relaxed. One cell's values scatter about the glass's. Springs kept the hot anions from pairing. So fast a quench leaves more disorder than a real glass has, and the composition may really crystallise or unmix. VASP then calculated the cells in r²SCAN+rVV10 at one k-point, without spin. A cell counts as relaxed if no force is over 0.15 eV/Å. A learned potential proposes how the ions follow a strain or a field, and directions in which it slides are pinned. That can leave one cell's modulus a fifth too high. The moduli are Voigt's averages, an upper bound. Neighbours are counted within 1.32 times the cation's usual distance to its three nearest anions, and their means are over the cations. The mean bond length averages each kind of bond's median. The formation energy is from the elements' crystals and molecules, whose runs had their own cutoff and k-meshes, with no correction. The electrons' responses are plain r²SCAN's. The spectrum is of independent electrons on a finer mesh, with the empty bands raised by HSE06's shift. Tauc's line is fitted where α is 30,000 to 200,000 per cm, and no gap is given where it ends well below the cells' lowest transitions. The index is at 633 nm, from ε∞ in a finite field, with that spectrum's dispersion.", "check_against_measurements": {"summary": "Against measurements on dense films and bulk glasses of oxides and oxynitrides, this method's mean error, and its root-mean-square error in a change, were: density 1% low and 5% (45 cases); Young's modulus 18% low and 21% (29 cases); index 1% high and 3% (34 cases); dielectric constant κ 3% low and 37% (76 cases); Tauc gap 13% low and 23% (31 cases, and 1 with no value). Over amorphous materials of all sorts, they were 1% high and 2% for 50 bond lengths, and 1% high and 13% for 53 coordination numbers. No formation energy or thermal conductivity was compared.", "properties": {"density": {"bar": "met", "least_change_taken_as_resolved": "12%"}, "Young's modulus": {"bar": "missed, with an error in a change of 21% (23% among films), against a bar of 11% and 64% for predicting no change", "least_change_taken_as_resolved": "26%"}, "refractive index": {"bar": "missed, with an error in a change of 4.1% among films, against a bar of 3.5% and 19% for predicting no change", "least_change_taken_as_resolved": "7%"}, "dielectric constant κ": {"bar": "missed, with an error in a change of 37% (45% among films), against a bar of 15% and 90% for predicting no change", "least_change_taken_as_resolved": "57%"}, "Tauc gap": {"bar": "missed, with an error in a change of 23%, against a bar of 9% and 39% for predicting no change", "least_change_taken_as_resolved": "26%"}, "mean bond length": {"bar": "missed, with an error in a change of 2.7% among films, against a bar of 2% and 22% for predicting no change", "least_change_taken_as_resolved": "4%"}, "mean coordination number": {"bar": "missed, with an error in a change of 13% (15% among films), against a bar of 10% and 69% for predicting no change", "least_change_taken_as_resolved": "17%"}}}, "known_limit": "In the comparison with measurements, five of nine films with much La or Zr had a calculated κ of 1.6 to 1.8 times the measured one, though two of LaLuO₃ had a third too little. So a rise in κ that comes from adding either may not be real.", "atoms_in_the_cell": {"O": 66, "Ti": 4, "Zr": 29}, "density_g_per_cm3": 5.168, "youngs_modulus_gpa": 127.8, "mean_coordination": 6.273, "mean_bond_length_angstrom": 2.103, "formation_energy_ev_per_atom": -3.605, "static_dielectric_constant": 23.643, "refractive_index": 2.192, "tauc_gap_ev": 4.449, "bulk_modulus_gpa": 127.393, "shear_modulus_gpa": 47.944, "electronic_dielectric_constant": 4.629, "hse06_gap_between_levels_at_gamma_ev": 4.487, "failures": [], "structure_from_the_learned_potential": {"cubic_cell_side_angstrom": 10.779, "positions_angstrom": {"O": [[9.284, 6.615, 9.946], [4.158, 0.103, 2.449], [9.333, 10.143, 2.642], [7.348, 1.575, 8.522], [10.267, 9.031, 7.232], [6.16, 7.076, 3.454], [4.577, 10.504, 5.071], [6.513, 8.728, 9.881], [3.134, 8.775, 3.505], [4.344, 6.281, 9.244], [5.105, 3.154, 7.424], [2.146, 2.026, 3.309], [10.48, 5.249, 1.049], [3.627, 5.527, 4.531], [10.658, 2.93, 2.812], [9.849, 3.51, 9.827], [7.065, 9.454, 4.717], [2.078, 6.288, 10.546], [4.805, 0.113, 7.885], [9.556, 8.05, 4.388], [1.703, 4.567, 8.416], [4.676, 3.729, 10.253], [5.768, 4.272, 3.627], [3.844, 2.218, 5.007], [7.441, 0.316, 0.132], [9.918, 5.709, 6.841], [4.889, 0.428, 10.453], [9.197, 2.218, 4.852], [4.761, 8.477, 1.58], [7.638, 6.824, 5.334], [10.168, 1.128, 0.589], [8.173, 7.477, 7.717], [7.252, 1.969, 2.79], [1.298, 8.339, 1.401], [7.453, 4.354, 5.636], [1.375, 4.196, 4.74], [4.484, 5.66, 1.261], [2.32, 9.342, 7.814], [1.692, 2.906, 10.73], [7.318, 7.657, 1.373], [7.797, 4.956, 2.047], [9.416, 5.203, 3.856], [9.966, 1.295, 8.412], [0.621, 7.609, 9.071], [7.726, 10.107, 7.468], [4.539, 7.727, 5.309], [7.404, 3.111, 0.211], [2.065, 1.293, 8.357], [9.33, 10.599, 5.462], [7.778, 4.639, 8.488], [1.243, 6.776, 3.684], [9.735, 7.7, 1.902], [2.236, 0.233, 0.27], [1.336, 10.533, 2.744], [4.636, 2.738, 1.921], [6.675, 10.218, 2.417], [2.311, 4.398, 2.121], [3.429, 8.726, 10.085], [1.388, 8.911, 5.199], [5.949, 5.89, 7.08], [1.379, 0.693, 5.63], [6.611, 5.609, 10.521], [2.256, 6.736, 6.654], [6.95, 1.385, 5.589], [0.278, 3.076, 6.739], [9.441, 9.227, 10.148]], "Ti": [[9.582, 8.101, 8.758], [2.795, 7.275, 4.846], [8.058, 5.631, 6.947], [1.018, 9.866, 6.639]], "Zr": [[0.473, 2.354, 4.785], [5.275, 8.973, 3.648], [5.651, 5.909, 5.079], [7.985, 3.642, 3.867], [8.749, 1.786, 10.117], [2.893, 0.267, 4.181], [5.686, 4.621, 8.649], [0.239, 7.041, 0.271], [3.618, 3.651, 3.573], [0.282, 8.753, 3.22], [8.273, 9.337, 1.038], [6.442, 10.533, 9.071], [8.01, 0.331, 3.875], [8.228, 6.855, 3.199], [5.469, 7.336, 0.092], [5.725, 1.006, 1.444], [5.137, 1.486, 6.363], [1.059, 1.601, 1.443], [0.943, 5.071, 6.627], [3.194, 10.748, 9.227], [2.632, 7.316, 8.732], [8.428, 8.68, 6.013], [0.768, 2.734, 8.775], [2.971, 9.426, 1.366], [2.988, 4.552, 0.151], [5.924, 4.3, 1.332], [8.587, 1.131, 6.9], [0.468, 4.969, 2.929], [8.612, 4.882, 10.67]]}}, "structure_relaxed_by_dft": {"cubic_cell_side_angstrom": 10.775, "positions_angstrom": {"O": [[9.277, 6.589, 9.899], [4.155, 0.11, 2.455], [9.343, 10.154, 2.657], [7.322, 1.581, 8.511], [10.273, 9.042, 7.22], [6.161, 7.075, 3.45], [4.565, 10.493, 5.08], [6.523, 8.704, 9.854], [3.128, 8.756, 3.486], [4.326, 6.242, 9.256], [5.064, 3.164, 7.413], [2.137, 2.029, 3.298], [10.465, 5.303, 1.054], [3.624, 5.525, 4.541], [10.648, 2.941, 2.805], [9.846, 3.515, 9.839], [7.056, 9.454, 4.721], [2.044, 6.304, 10.538], [4.793, 0.117, 7.888], [9.566, 8.049, 4.394], [1.71, 4.565, 8.409], [4.679, 3.724, 10.263], [5.77, 4.272, 3.631], [3.828, 2.209, 4.999], [7.456, 0.295, 0.111], [9.914, 5.704, 6.844], [4.885, 0.395, 10.458], [9.181, 2.22, 4.855], [4.786, 8.493, 1.579], [7.636, 6.819, 5.328], [10.162, 1.139, 0.58], [8.177, 7.47, 7.697], [7.251, 1.97, 2.787], [1.313, 8.33, 1.417], [7.448, 4.354, 5.638], [1.388, 4.187, 4.724], [4.474, 5.665, 1.271], [2.322, 9.321, 7.815], [1.702, 2.906, 10.713], [7.326, 7.651, 1.364], [7.795, 4.951, 2.046], [9.416, 5.201, 3.858], [9.941, 1.317, 8.413], [0.612, 7.583, 9.024], [7.746, 10.098, 7.486], [4.54, 7.729, 5.308], [7.386, 3.104, 0.213], [2.013, 1.242, 8.331], [9.317, 10.599, 5.462], [7.769, 4.617, 8.481], [1.239, 6.773, 3.711], [9.726, 7.721, 1.913], [2.235, 0.228, 0.268], [1.333, 10.536, 2.738], [4.637, 2.731, 1.93], [6.682, 10.215, 2.409], [2.306, 4.398, 2.108], [3.427, 8.711, 10.08], [1.43, 8.937, 5.203], [5.952, 5.899, 7.089], [1.37, 0.7, 5.621], [6.608, 5.604, 10.518], [2.254, 6.735, 6.654], [6.931, 1.385, 5.587], [0.284, 3.079, 6.732], [9.534, 9.136, 10.212]], "Ti": [[9.582, 8.091, 8.73], [2.797, 7.284, 4.848], [8.053, 5.618, 6.951], [1.035, 9.883, 6.655]], "Zr": [[0.464, 2.354, 4.781], [5.282, 8.972, 3.65], [5.655, 5.915, 5.081], [7.968, 3.637, 3.864], [8.727, 1.797, 10.11], [2.883, 0.266, 4.173], [5.681, 4.608, 8.647], [0.209, 7.101, 0.252], [3.605, 3.654, 3.574], [0.305, 8.75, 3.23], [8.291, 9.338, 1.058], [6.436, 10.518, 9.057], [8.007, 0.336, 3.874], [8.237, 6.846, 3.196], [5.477, 7.333, 0.092], [5.719, 1.009, 1.438], [5.117, 1.484, 6.36], [1.066, 1.591, 1.434], [0.949, 5.069, 6.614], [3.181, 10.726, 9.221], [2.628, 7.292, 8.731], [8.426, 8.675, 5.999], [0.763, 2.731, 8.778], [2.989, 9.417, 1.363], [2.978, 4.573, 0.138], [5.914, 4.302, 1.333], [8.572, 1.144, 6.895], [0.467, 4.971, 2.917], [8.616, 4.893, 10.684]]}}, "run_times": ["melt and quench on the learned potential PET-MAD-S 1.6 (with VASP's single points, to correct its pressure), 6 runs (99 atoms): 3,525 to 5,193 s each on 4 vCPUs (Intel Xeon).", "r²SCAN+rVV10 relaxation in VASP, 6 runs (99 atoms): 268 to 583 s each on 16 vCPUs (AMD EPYC, Intel Xeon).", "r²SCAN response to a field in VASP, 4 runs (99 atoms): 1,448 to 2,965 s each on 16 vCPUs (AMD EPYC).", "r²SCAN+rVV10 force constants in VASP, 4 runs (99 atoms): 513 to 1,031 s each on 16 vCPUs (AMD EPYC, Intel Xeon).", "r²SCAN+rVV10 elastic constants in VASP, 6 runs (99 atoms): 944 to 2,569 s each on 16 vCPUs (AMD EPYC, Intel Xeon).", "HSE06 levels in VASP, 4 runs (99 atoms): 163 to 235 s each on 16 vCPUs (AMD EPYC, Intel Xeon).", "r²SCAN optical spectrum in VASP, 4 runs (99 atoms): 522 to 876 s each on 16 vCPUs (AMD EPYC, Intel Xeon)."]}